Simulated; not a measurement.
{"formula": "Ag3NpBr8", "space_group": "R-3m", "property": "magnetic ground state among collinear orders", "method": {"name": "r²SCAN+rVV10", "program": "dft", "known_error": "On compounds of Ce, Yb and the actinides in our tests, it told rightly whether a magnet has a net moment or is an antiferromagnet in 29 of 41, and gave moments to 30 of 43 that have no magnetic order."}, "notes": ["The moments are spins alone, and a site's is that within a sphere whose radius is about 0.4 of its atom's shortest bond.", "A label such as Br1 counts that element's sites, in the structure's order.", "The values with spin–orbit coupling rest on a further run, with no atom moved and the spins started along c. All the others leave it out. A small change in an actinide's spin doesn't show that the coupling matters little.", "The polarisation is averaged over about 0.1 eV.", "A partly filled 5f shell has several states in r²SCAN, and a calculation can end in one that is up to 0.1 eV per atom above the lowest, with another gap and another ranking of the magnetic orders.", "The moments on neptunium are the spins alone, without the orbital moment, which opposes the spin and is usually as large or larger. The real moments on neptunium, and their order, may be quite different, or they may vanish.", "Without a U, r²SCAN+rVV10 can turn an insulating oxide or halide with moments into a metal.", "r²SCAN+rVV10 can give a metal moments that are too large, or that the real one lacks, and can choose the wrong order."], "caution": "Some of these results are doubtful; see the notes after them.", "structure": {"cell": {"a": 8.013, "c": 18.76}, "sites": [["Ag", "9d", 0.5, 0, 0.5], ["Np", "3b", 0, 0, 0.5], ["Br", "6c", 0, 0, 0.2388], ["Br", "18h", 0.1593, 0.8407, 0.5893]], "relaxed_in": "r²SCAN+rVV10", "starting_structure": "a guess, made by putting other elements into a known structure and scaling its cell"}, "values": {"magnetic_order": "ferromagnetic", "kind_of_order_is_decided_in_this_method": true, "net_moment_μB_per_formula_unit": 2.0, "magnetisation_T": 0.067, "site_moments_μB": {"Ag": -0.12, "Np": 2.97, "Br1": -0.15, "Br2": -0.07}, "spin_polarisation_at_fermi_level_percent": 96, "whole_band_gap_of_the_insulating_spin_eV": 1.7, "with_spin_orbit": {"sizes_of_spin_moments_μB": {"Np": 2.81, "Br": 0.08}, "net_spin_moment_μB_per_formula_unit": 1.9}, "without_it_on_the_same_k_points": {"sizes_of_spin_moments_μB": {"Np": 2.97, "Br": 0.09}, "net_spin_moment_μB_per_formula_unit": 2.0}, "list_of_orders_from_another_structure_or_filling": [{"order": "parallel spins with another filling of the orbitals", "energy_meV_per_magnetic_atom": -181}, {"order": "parallel spins", "energy_meV_per_magnetic_atom": 0}, {"order": "spins opposed in half of the Np–Np pairs at 7.78 Å", "energy_meV_per_magnetic_atom": 37}, {"order": "spins opposed in 2/3 of the Np–Np pairs at 7.78 Å", "energy_meV_per_magnetic_atom": 39}, {"order": "spins opposed in all of the Np–Np pairs at 7.78 Å", "energy_meV_per_magnetic_atom": 204}]}, "ground_state": {"method": "r²SCAN+rVV10", "program": "dft", "energy_above_hull_meV_per_atom": 5}, "notes_on_the_results": {"notes": ["By their coarse meshes of k-points, the list's energies can be several meV off.", "The runs in the list of orders had another structure, spin state or filling of the orbitals than the ground state, so their energies don't measure the coupling of its spins.", "The crystal's relaxation began in space group C2/m with 12 atoms in the primitive cell, and ended within 0.03 Å of the higher symmetry of space group R-3m.", "No state is clearly lower than this one, of those found from 16 collinear starts. The list's distances and energies, per Np, are from rougher runs with fewer k-points, on the structure to which parallel spins first relaxed. With the two compared states relaxed and with the full k-points, the lowest of them lies 0.3 meV per Np below this state, which is too little to count. The list leaves out further states, from +216 up.", "Parallel spins gain 177 meV per Np in another structure, to which an opposed order led. Much of that gain may come from another filling of the f orbitals, and not from the atoms' moves.", "The ground state's Fermi level lies about 0.1 eV below a gap of about 0.7 eV, with 2 holes between them for every 24 atoms. It is a half-metal, with its gap in the minority spin. r²SCAN puts the filled 5f levels of neptunium too high and the empty ones too low, which can close a gap, and then makes its magnetic order and spin polarisation unreliable."]}}